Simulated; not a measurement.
{"title": "On β-PbF₂(111), one Pb atom takes 1 TMEDA", "sort": "ligand addition", "process": "A model of a step in thermal atomic layer etching. Materials and reagents are varied systematically, so this pair needn't be a known or workable etch.", "surface": "β-PbF₂(111). The reacting atom is one of the top Pb atoms, chosen for its low coordination. It starts with 7 F as neighbours, of which no F is terminal.", "notation": "Each energy is that of its equation's right side less the left, so it's negative where energy is released. What isn't in square brackets is a gas. TMEDA is tetramethylethylenediamine.", "series": [{"series": "On fluorides and fluorinated surfaces, a metal atom takes 1 TMEDA", "what_changes": "the surface", "here": "β-PbF₂(111)"}, {"series": "On the (111) face of a fluorite difluoride, a metal atom takes 1 TMEDA", "what_changes": "the compound", "here": "PbF₂"}, {"series": "On β-PbF₂(111), one Pb atom takes 1 of a neutral base", "what_changes": "the ligand", "here": "TMEDA"}], "method": {"slab": "The slab was cut from the crystal, at r²SCAN+rVV10's lattice, as a stoichiometric and nonpolar one whose ending the learned potential PET-MAD chose. Both its sides were relaxed in r²SCAN+rVV10 before its lowest atoms were held. For this record DFT relaxed all but the 18 held atoms of the slab's 81 (Pb₂₇F₅₄), in a periodic cell of 12.50 by 12.50 Å at 60° (1.35 nm²) that is 27.5 Å high.", "dft": "Plane-wave PAW DFT in our DFT code, with a cutoff of 570 eV (around which the plane waves fade out), the Γ point alone, Gaussian smearing of 0.02 eV and a dipole correction. Each gas is one molecule in a box, at the same cutoff. Structures were converged on r²SCAN+rVV10's own forces, to 0.03 eV/Å unless a doubt says otherwise, by our optimiser, in which a learned potential only chooses the next point. Each energy is then a single point with a search for lower electronic states, magnetic ones included. The values in HSE06-D3(BJ), rev-vdW-DF2, RPBE and ωB97M-V are such single points on r²SCAN+rVV10's structures, and not those methods' own minima or saddles. RPBE has no dispersion term, so can put a state that dispersion binds, as it does a large adsorbed molecule, far too high.", "search": "Each changed surface was searched with the potential PET-MAD-S 1.6, learned from r²SCAN without spin, with D3(BJ) added, in 144 to 528 relaxations from random starts, short hot dynamics, ligands placed anew and hops of anions. Only forms in which every ligand is whole and bonded to the reacting atom, and no other metal atom has moved by over 1.6 Å, were counted. Those counts include a deeper search, from new starts and with more moves of anions, for the surface without its Pb atom and 2 F. The vacancy was also searched without the limit on moves, which gained 0.1 eV at most. Molecules' shapes and spins were searched with the learned potential OrbMol-v2. DFT relaxed the lowest one or few of each, and its own lowest is given. A lower form may exist.", "crystal": "The bulk crystal is PbF₂ in the space group Fm-3m, relaxed in r²SCAN+rVV10, with a 6×6×6 mesh of k-points."}, "known_errors": ["This sort of step hasn't been checked against measurements on surfaces.", "A search with twice the effort and another seed led DFT to a form of one of the changed surfaces over 0.1 eV lower in 11 of 46 repeated cases (by up to 1.33 eV). Those repeats were made without any deeper search. On halides, slabs with 1.5 to 2.1 times the atoms changed 12 cases' energies by 0.076 eV on average (2.1% of their mean size), and by at most 0.22. VASP, on the same structures and where it found the same total moments, changed 26 cases' energies by 0.035 eV on average (1.3% of their mean size), and by at most 0.18. A finer k-mesh changed 24 cases' energies by 0.007 eV on average (0.2% of their mean size), and by at most 0.08.", "With two or more ligands on the atom, one search alone can miss a far lower form. ", "Molecules and crystals passed our check of the changes between like cases, against measured or tabulated enthalpies, which include the vibrations that these energies lack. r²SCAN+rVV10's mean errors, with their shares of the enthalpies' mean size, were 0.17 eV (5%) for 19 sublimations of halides, 0.10 eV (9%) for 13 gaseous dimers and adducts, 0.31 eV (33%) for 9 gas reactions that each exchange two to four F for Cl (half of it from InF₃ alone) and 0.33 eV (35%) for 4 reactions that form gaseous acetylacetonates. In the first two groups its values mostly lie above the enthalpies. On r²SCAN+rVV10's structures the four shares were 4, 8, 50 and 52% in HSE06-D3(BJ); 11, 10, 39 and 46% in rev-vdW-DF2; 43, 42, 41 and 53% in RPBE; 4, 5, 35 and 24% in ωB97M-V.", "Energies are electronic ones, extrapolated to no smearing, with no zero-point, thermal or entropy terms and no spin–orbit coupling. They hold for this slab and coverage, and the slab's size wasn't varied for this case.", "These are differences between minima. No barrier was calculated, nor any decomposition of the ligands, and each gas is the one written molecule, though some would condense or form larger ones."], "doubts": ["Some of these results are doubtful; see the notes after them."], "values": [{"quantity": "energy to take up the last ligand", "definition": "[the starting surface] + TMEDA → [the surface with 1 TMEDA on its Pb atom]", "eV": {"r²SCAN+rVV10": -1.14, "HSE06-D3(BJ)": -1.14, "rev-vdW-DF2": -0.97, "RPBE": 0.2, "ωB97M-V": -1.1}, "agreement": "The 4 methods with dispersion agree on the sign, and span 0.17 eV, or 15% of r²SCAN+rVV10's value. RPBE, without dispersion, has the opposite sign to r²SCAN+rVV10."}, {"quantity": "energy for the atom to leave with its ligands", "definition": "[the surface with 1 TMEDA on its Pb atom] → [the surface without its Pb atom and 2 F] + PbF₂(TMEDA)", "eV": {"r²SCAN+rVV10": 2.5, "HSE06-D3(BJ)": 2.99, "rev-vdW-DF2": 2.98, "RPBE": 2.03, "ωB97M-V": 2.58}, "agreement": "The 4 methods with dispersion agree on the sign, and span 0.49 eV, or 20% of r²SCAN+rVV10's value. RPBE, without dispersion, has the same sign as r²SCAN+rVV10."}, {"quantity": "energy for the atom to leave as its plain halide", "definition": "[the starting surface] → [the surface without its Pb atom and 2 F] + PbF₂", "eV": {"r²SCAN+rVV10": 2.88, "HSE06-D3(BJ)": 3.24, "rev-vdW-DF2": 3.33, "RPBE": 2.96, "ωB97M-V": 2.92}, "agreement": "The 4 methods with dispersion agree on the sign, and span 0.45 eV, or 16% of r²SCAN+rVV10's value. RPBE, without dispersion, has the same sign as r²SCAN+rVV10."}, {"quantity": "energy of the whole removal from this site", "definition": "[the starting surface] + TMEDA → [the surface without its Pb atom and 2 F] + PbF₂(TMEDA)", "eV": {"r²SCAN+rVV10": 1.36, "HSE06-D3(BJ)": 1.85, "rev-vdW-DF2": 2.01, "RPBE": 2.22, "ωB97M-V": 1.48}, "agreement": "The 4 methods with dispersion agree on the sign, and span 0.65 eV, or 48% of r²SCAN+rVV10's value. RPBE, without dispersion, has the same sign as r²SCAN+rVV10."}, {"quantity": "energy of the whole removal from the bulk crystal", "definition": "[one Pb atom's share of the bulk crystal] + TMEDA → PbF₂(TMEDA)", "eV": {"r²SCAN+rVV10": 1.1, "HSE06-D3(BJ)": 1.11, "rev-vdW-DF2": 0.99, "RPBE": 0.69, "ωB97M-V": 1.11}, "agreement": "The 4 methods with dispersion agree on the sign, and span 0.12 eV, or 11% of r²SCAN+rVV10's value. RPBE, without dispersion, has the same sign as r²SCAN+rVV10."}], "states": {"about": "All of these are r²SCAN+rVV10's, unless a key names another method. An atom's number is its place in the cell, and a bonded neighbour is any atom within about 1.3 times the sum of the covalent radii. A slab's gap and edges are those of the whole thin slab at its k-points, surface states and underside included, so they aren't the material's own. Where a molecule has no bound empty level, its LUMO is a state of its box. The dipole is the whole cell's, and is positive where its positive end is on top. Numbers differ from state to state. Positions are those of the reacting atom, its ligands and their bonded neighbours, or of the atoms around a vacancy, with the vacuum along +z.", "each": [{"state": "the starting surface", "formula": "Pb₂₇F₅₄", "bonded_neighbours_Å": {"Pb26": "F46 2.46, F64 2.48, F66 2.49, F72 2.50, F51 2.57, F37 2.57, F59 2.57"}, "bonds_that_tie_it_to_the_surface_Å": {"Pb26": [2.46, 2.48, 2.49, 2.5, 2.57, 2.57, 2.57]}, "bader_charges_e": {"Pb26": 1.61}, "gap_eV": {"r²SCAN+rVV10": 4.77, "HSE06-D3(BJ)": 5.63}, "band_edges_from_the_vacuum_eV": {"r²SCAN+rVV10": {"highest_filled": -6.68, "lowest_empty": -1.91}, "HSE06-D3(BJ)": {"highest_filled": -7.22, "lowest_empty": -1.59}}, "dipole_e_Å": 0.02, "positions_Å": "Pb26 4.16 7.22 13.39; F37 2.08 8.42 12.50; F46 4.16 7.21 10.93; F51 6.25 8.42 12.49; F59 4.17 4.81 12.49; F64 4.16 9.62 14.04; F66 2.08 6.01 14.03; F72 6.25 6.01 14.04"}, {"state": "the surface with 1 TMEDA on its Pb atom", "formula": "Pb₂₇C₆H₁₆N₂F₅₄", "other_starts_relaxed_by_dft_lie_higher_by_eV": [0.0, 0.0, 0.22], "bonded_neighbours_Å": {"Pb26": "F72 2.44, F64 2.46, F66 2.51, F51 2.61, F37 2.62"}, "bonds_that_tie_it_to_the_surface_Å": {"Pb26": [2.44, 2.46, 2.51, 2.61, 2.62]}, "ligands'_bonds_to_metal_atoms_Å": ["TMEDA: N82–Pb19 2.84, N87–Pb26 2.74"], "rise_from_its_starting_place_Å": 0.07, "bader_charges_e": {"Pb26": 1.57, "N82": -1.04, "N87": -1.04, "sum over the ligands": 0.13}, "gap_eV": {"r²SCAN+rVV10": 4.31, "HSE06-D3(BJ)": 5.12}, "band_edges_from_the_vacuum_eV": {"r²SCAN+rVV10": {"highest_filled": -5.49, "lowest_empty": -1.18}, "HSE06-D3(BJ)": {"highest_filled": -6.06, "lowest_empty": -0.94}}, "dipole_e_Å": 0.62, "positions_Å": "Pb26 4.16 7.26 13.45; F37 2.02 8.44 12.50; F51 6.26 8.48 12.51; F64 4.15 9.61 14.17; F66 2.08 5.97 14.01; F72 6.24 6.05 13.88; N82 6.46 4.11 16.29; C83 5.76 3.06 17.02; C84 7.90 4.01 16.53; C85 6.04 5.46 16.67; C86 4.54 5.70 16.53; N87 4.20 7.10 16.19; C88 2.80 7.36 16.54; C89 5.04 8.11 16.84; H90 6.15 2.09 16.72; H91 5.89 3.17 18.11; H92 4.70 3.08 16.78; H93 8.26 3.03 16.22; H94 8.14 4.17 17.59; H95 8.43 4.76 15.94; H96 6.58 6.14 16.02; H97 6.35 5.66 17.71; H98 4.03 5.42 17.46; H99 4.13 5.07 15.74; H100 2.51 8.34 16.14; H101 2.17 6.60 16.11; H102 2.67 7.38 17.64; H103 5.01 8.03 17.93; H104 6.08 8.03 16.51; H105 4.67 9.09 16.54"}, {"state": "TMEDA", "formula": "C₆H₁₆N₂", "bader_charges_e": {"N6": -1.03}}, {"state": "the surface without its Pb atom and 2 F", "formula": "Pb₂₆F₅₂", "other_starts_relaxed_by_dft_lie_higher_by_eV": [0.0, 0.25, 0.3, 0.65], "bonded_neighbours_Å": {"F50": "Pb20 2.33, Pb26 2.54, Pb12 2.54", "F45": "Pb12 2.37, Pb16 2.39, Pb5 2.52", "F58": "Pb25 2.28, Pb16 2.54, Pb19 2.54", "F63": "Pb26 2.42, Pb24 2.44", "Pb12": "F45 2.37, F35 2.44, F46 2.49, F50 2.54, F53 2.55, F48 2.58", "Pb26": "F53 2.32, F63 2.42, F42 2.43, F28 2.47, F50 2.54", "Pb16": "F45 2.39, F47 2.47, F58 2.54, F33 2.54, F48 2.55, F57 2.61", "Pb19": "F60 2.29, F57 2.37, F69 2.42, F62 2.50, F67 2.51, F58 2.54"}, "gap_eV": {"r²SCAN+rVV10": 4.49, "HSE06-D3(BJ)": 5.12}, "dipole_e_Å": 0.52, "positions_Å": "Pb12 6.17 8.35 10.04; Pb16 4.12 4.87 10.03; Pb19 6.11 3.58 13.36; Pb26 6.07 10.81 13.14; F45 4.17 7.19 10.60; F50 6.45 8.37 12.56; F58 3.92 4.55 12.54; F63 3.94 10.31 12.09"}, {"state": "PbF₂(TMEDA)", "formula": "PbC₆H₁₆N₂F₂", "other_starts_relaxed_by_dft_lie_higher_by_eV": [0.15], "bonded_neighbours_Å": {"Pb1": "F3 2.09, F2 2.12, N9 2.53"}, "bader_charges_e": {"Pb1": 1.34, "F2": -0.77, "F3": -0.75, "N4": -1.06, "N9": -1.06}, "homo_lumo_gap_eV": {"r²SCAN+rVV10": 4.85, "HSE06-D3(BJ)": 5.51}, "positions_Å": "Pb1 10.56 6.88 9.91; F2 12.03 6.42 8.46; F3 8.97 6.28 8.67; N4 8.43 8.64 10.54; C5 8.66 9.44 11.73; C6 7.25 7.80 10.71; C7 8.33 9.45 9.33; C8 9.67 10.01 8.90; N9 10.62 8.97 8.48; C10 10.31 8.49 7.12; C11 12.00 9.47 8.51; H12 8.76 8.78 12.60; H13 9.58 10.02 11.65; H14 7.83 10.14 11.92; H15 7.15 7.15 9.84; H16 6.33 8.41 10.82; H17 7.36 7.19 11.60; H18 7.62 10.28 9.47; H19 7.93 8.80 8.55; H20 9.52 10.73 8.08; H21 10.13 10.57 9.72; H22 11.01 7.70 6.87; H23 9.31 8.06 7.09; H24 10.39 9.31 6.40; H25 12.66 8.66 8.22; H26 12.12 10.32 7.84; H27 12.24 9.79 9.53"}, {"state": "PbF₂", "formula": "PbF₂", "bonded_neighbours_Å": {"Pb1": "F2 2.04, F3 2.04"}, "bader_charges_e": {"Pb1": 1.42, "F3": -0.71}}]}, "notes_on_the_results": {"doubts": ["Against the bulk crystal the vacancy costs 0.27 eV in r²SCAN+rVV10 but 0.74 in HSE06-D3(BJ), so its form may be peculiar to the former."]}, "run_times": ["r²SCAN+rVV10 relaxation in our DFT code, with the learned potential PET-MAD choosing the steps, 14 runs (78 to 105 atoms): 27 to 246 s each on 16 vCPUs (AMD EPYC, Intel Xeon).", "r²SCAN+rVV10 single point in our DFT code, with a search for lower electronic states, 14 runs (78 to 105 atoms): 44 to 315 s each on 16 vCPUs (AMD EPYC, Intel Xeon).", "search for low forms with the learned potential PET-MAD and D3(BJ), 5 runs (78 to 105 atoms): 880 to 4,477 s each on 16 vCPUs (AMD EPYC, Intel Xeon).", "search for low forms with the learned potential PET-MAD and D3(BJ) (81 atoms): 1,565 s on 32 vCPUs (AMD EPYC).", "rev-vdW-DF2 single point in our DFT code, with a search for lower electronic states, 4 runs (78 to 105 atoms): 28 to 121 s each on 16 vCPUs (AMD EPYC, Intel Xeon).", "RPBE single point in our DFT code, with a search for lower electronic states, 4 runs (78 to 105 atoms): 20 to 96 s each on 16 vCPUs (AMD EPYC, Intel Xeon).", "HSE06-D3(BJ) single point in our DFT code, with a search for lower electronic states (81 atoms): 15 s on one H200.", "ωB97M-V single point in our DFT code, with a search for lower electronic states (81 atoms): 24 s on one H200.", "HSE06-D3(BJ) single point in our DFT code, with a search for lower electronic states (105 atoms): 16 s on one H100.", "ωB97M-V single point in our DFT code, with a search for lower electronic states (105 atoms): 32 s on one H100.", "search for a molecule's low forms with the learned potential OrbMol-v2, 3 runs (3 to 27 atoms): 13 to 113 s each on 8 vCPUs (AMD EPYC).", "r²SCAN+rVV10 relaxation of a molecule in our DFT code, with the learned potential OrbMol-v2 choosing the steps, 4 runs (3 to 27 atoms): 17 to 121 s each on 16 vCPUs (AMD EPYC, Intel Xeon).", "r²SCAN+rVV10 single point of a molecule in our DFT code, with a search for lower electronic states, 2 runs (3 to 24 atoms): 44 to 62 s each on 8 vCPUs (AMD EPYC).", "rev-vdW-DF2 single point of a molecule in our DFT code, with a search for lower electronic states, 2 runs (3 to 24 atoms): 24 to 32 s each on 8 vCPUs (AMD EPYC).", "RPBE single point of a molecule in our DFT code, with a search for lower electronic states, 2 runs (3 to 24 atoms): 12 to 18 s each on 8 vCPUs (AMD EPYC).", "HSE06-D3(BJ) single point of a molecule in our DFT code, with a search for lower electronic states (24 atoms): 14 s on one H200.", "ωB97M-V single point of a molecule in our DFT code, with a search for lower electronic states (24 atoms): 26 s on one H200.", "HSE06-D3(BJ) single point in our DFT code, with a search for lower electronic states, 2 runs (78 atoms): 215 to 240 s each on 16 vCPUs (AMD EPYC, Intel Xeon).", "ωB97M-V single point in our DFT code, with a search for lower electronic states, 2 runs (78 atoms): 527 to 696 s each on 16 vCPUs (AMD EPYC).", "r²SCAN+rVV10 single point of a molecule in our DFT code, with a search for lower electronic states, 2 runs (27 atoms): 85 to 103 s each on 16 vCPUs (Intel Xeon 6975P-C).", "rev-vdW-DF2 single point of a molecule in our DFT code, with a search for lower electronic states (27 atoms): 46 s on 16 vCPUs (Intel Xeon 6975P-C).", "RPBE single point of a molecule in our DFT code, with a search for lower electronic states (27 atoms): 28 s on 16 vCPUs (AMD EPYC 9755).", "HSE06-D3(BJ) single point of a molecule in our DFT code, with a search for lower electronic states (27 atoms): 12 s on one H100.", "ωB97M-V single point of a molecule in our DFT code, with a search for lower electronic states (27 atoms): 21 s on one H100.", "HSE06-D3(BJ) single point of a molecule in our DFT code, with a search for lower electronic states (3 atoms): 27 s on 8 vCPUs (AMD EPYC).", "ωB97M-V single point of a molecule in our DFT code, with a search for lower electronic states (3 atoms): 59 s on 8 vCPUs (AMD EPYC).", "r²SCAN+rVV10 single point of the bulk crystal in our DFT code, with a search for lower electronic states (3 atoms): 4 s on 16 vCPUs (AMD EPYC).", "rev-vdW-DF2 single point of the bulk crystal in our DFT code, with a search for lower electronic states (3 atoms): 3 s on 16 vCPUs (AMD EPYC).", "RPBE single point of the bulk crystal in our DFT code, with a search for lower electronic states (3 atoms): 3 s on 16 vCPUs (AMD EPYC).", "HSE06-D3(BJ) single point of the bulk crystal in our DFT code, with a search for lower electronic states (3 atoms): 36 s on 16 vCPUs (AMD EPYC).", "ωB97M-V single point of the bulk crystal in our DFT code, with a search for lower electronic states (3 atoms): 15 s on one H200."]}